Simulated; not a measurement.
{"property": "XPS core-level shifts at a defect", "host": "monoclinic ZrO₂", "formula": "ZrO2", "space_group": "P2_1/c", "defect": "Ag on a site of Zr", "symbol": "Ag_Zr(-3)", "charge": -3, "series": ["Core-level shifts of the host's atoms around a guest on a site of Zr in monoclinic ZrO₂"], "method": "Every value is calculated by DFT, and not measured, in the plane-wave PAW program VASP 6.6.1. The cell has 144 sites, on a lattice from r²SCAN in our DFT code, with one mean-value k-point, a cutoff of 410 eV and the PAW files Ag, O and Zr_sv. The start is the lowest state of this charge in an earlier search of many sites, shapes and spins, in r²SCAN and HSE06. Its relaxation is in the meta-GGA r²SCAN, as a closed shell. That state's bonds, charges and core levels are used to choose at most three atoms, within 5.5 Å of the defect. On that structure, r²SCAN, the screened hybrid HSE06 and the GGA PBEsol give each one's binding energy as the difference of two total energies (ΔSCF), without and with a whole core hole. Its electron leaves the cell, the valence electrons relax, and the atoms and the other core electrons are held. The hole has no spin, and there is no spin–orbit coupling. Such an energy holds a constant of the PAW file, so only its shift is given, from a reference in the same supercell. Our own code aligns each cell with the perfect one by its far atoms' core levels, and takes out the potential of a charged defect's images, as Kumagai and Oba's point charges (Phys. Rev. B 89, 195205) in the crystal's calculated static permittivity. Bader charges are from critic2, with the smooth valence density summed in the whole density's basins, so they can differ from all-electron ones. The warm-ups start from neutral atoms' density, which in a charged cell draws a harmless warning from VASP's mixer (BRMIX).", "definitions": "A positive shift is to a higher binding energy. It's that between two peaks of one sample, with one Fermi level, in the limit of few defects. A defect that moves the Fermi level also moves all the peaks together, which isn't counted. A charged defect's own potential is counted, with no screening by free carriers or by a nearby defect of the other sign. The initial-state part is from the Kohn–Sham core level in the ground state, and the screening part is the rest, which is negative where the electrons screen the hole better than at the reference. The final state is the one that an SCF with a closed shell reached, and there are no satellites, widths or intensities. Few atoms lie beside a dilute defect, so a shift doesn't show that its peak could be seen. A small v is a vacancy.", "lab_check": "This method missed its lab check, whose mark was a mean miss of 25%. On 36 shifts of a host's atom with one or two known bonds changed, r²SCAN's mean miss was 0.63 eV, or 56% of the measured shifts' mean size (59% in HSE06 and 52% in PBEsol). Of the 34 that were measured at 0.3 eV or more, it gave 33 the right sign and 1 almost no shift, but it gave the smaller shift of Si–H in silicon the wrong sign. All are lines of O, C, Si, Ge or As, so no metal's line was checked, and none was measured at a lone defect in a bulk crystal. They are of the same bond at a surface, at an interface or in a film, where its strain, screening and charge differ. Our shift was too large in 13 of the 14 where our defect was charged (mostly O–H), and too small in 15 of the 22 where it was neutral. On 6 shifts between two forms of a guest, mostly in heavily doped or implanted samples, r²SCAN's mean miss was 2.55 eV (89%), with every sign right. Most of that miss is from two shifts in SiO₂ between forms of opposite charge, which it made about 2.5 times too large.", "known_error": "In our tests in r²SCAN, a cell about twice as large moved 35 shifts at 16 charged defects by a mean 0.02 eV (1.5% of their mean size) and at most 0.08, and 12 shifts at 6 neutral ones by a mean 0.04 eV (6%) and at most 0.15, at a deep defect in silicon. A cutoff of 600 eV with harder PAW files for the light elements moved 20 shifts by a mean 0.01 eV (0.7%). Like atoms' core levels in the perfect cells differ by up to 0.04 eV, and mostly by under 0.01, so a shift of under 0.1 eV means little. Searching 47 defects again, with three times the random moves, found a state that was over 0.1 eV lower at 5 of their 154 stable charges (3%), all in oxides.", "notes": ["Ag's own line isn't given, as this defect is the reference for Ag's other forms in this crystal."], "lines": [{"line": "O 1s", "atom": "O3", "which": "the O whose bonds the defect changes most, or one of several such, which is on or near a site of its own, 2.3 Å from the nearest part of the defect", "neighbours_in_r²SCAN": "2 Zr at 1.95 to 2.05 Å and 1 Ag at 2.26 Å", "Bader_charge_in_r²SCAN_e": -1.23, "against": "the line of O on the same kind of site in the perfect crystal", "shift_eV": {"r²SCAN": -1.09, "HSE06": -1.16, "PBEsol": -1.02}, "shift_from_the_mean_line_of_all_its_sites_eV": {"r²SCAN": -1.31, "HSE06": -1.41, "PBEsol": -1.25}, "agreement_between_methods": "The three methods agree on the sign. They span 0.14 eV, or 13% of their mean size.", "parts_in_r²SCAN_eV": {"initial_state": -0.96, "screening": -0.13}, "alignment_and_images_included_in_r²SCAN_eV": -0.51, "reference_sites_in_r²SCAN": [{"share": 0.5, "neighbours": "4 Zr at 2.15 to 2.27 Å", "Bader_charge_e": -1.36, "shift_from_the_mean_eV": 0.22}, {"is_this_atom's": true, "share": 0.5, "neighbours": "3 Zr at 2.05 to 2.16 Å", "Bader_charge_e": -1.3, "shift_from_the_mean_eV": -0.22}]}, {"line": "Zr 3d", "atom": "Zr17", "which": "of the Zr at and around the defect, the one with the largest initial-state shift, which is on or near a site of its own, 3.9 Å from the nearest part of the defect", "neighbours_in_r²SCAN": "7 O at 1.93 to 2.33 Å", "Bader_charge_in_r²SCAN_e": 2.61, "against": "the line of Zr in the perfect crystal", "shift_eV": {"r²SCAN": -0.88, "HSE06": -0.87, "PBEsol": -0.86}, "agreement_between_methods": "The three methods agree on the sign. They span 0.02 eV, or 2% of their mean size.", "parts_in_r²SCAN_eV": {"initial_state": -0.8, "screening": -0.08}, "alignment_and_images_included_in_r²SCAN_eV": -0.49, "reference_sites_in_r²SCAN": [{"neighbours": "7 O at 2.05 to 2.27 Å", "Bader_charge_e": 2.66}]}], "structure_in_r²SCAN": {"shape": "One Ag lies on a 7-fold site of Zr, with 7 O at 2.26 to 2.52 Å.", "largest_force_eV_per_Å": 0.04, "triplet_above_the_closed_shell_at_this_structure_and_k_point_eV": 3.05, "nearest_and_most_shifted_atoms": {"columns": "atom, x, y and z (Å from the defect's middle), Bader charge (e), and initial-state shift (eV; O 1s and Zr 3d) from its own site in the perfect crystal, or for one of the defect's own atoms from its reference", "rows": ["Ag1 0.000 0.000 0.000 +0.70 –", "O2 1.954 1.061 0.392 -1.24 -0.91", "O3 1.182 -1.813 -0.657 -1.23 -0.96", "O4 -0.756 1.561 -1.515 -1.30 -0.82", "O5 -1.226 1.637 1.354 -1.30 -0.76", "O6 -1.282 -1.252 -1.740 -1.32 -0.97", "O7 0.775 -0.726 2.262 -1.25 -0.93", "O8 -1.776 -1.318 1.216 -1.32 -1.02", "Zr9 2.439 0.363 2.245 +2.64 -0.70", "Zr10 -2.216 2.517 -0.364 +2.65 -0.52", "Zr11 0.455 -2.226 -2.528 +2.64 -0.65", "Zr12 -2.165 -2.623 -0.343 +2.66 -0.56", "Zr13 -2.620 0.355 2.258 +2.66 -0.55", "Zr14 -1.786 0.357 -2.985 +2.65 -0.54", "Zr15 -0.434 -2.219 2.691 +2.63 -0.71", "O16 -3.440 1.017 0.358 -1.30 -0.53", "Zr17 2.948 2.543 -0.354 +2.61 -0.80"]}, "primitive_cell_Å": ["5.1534 0.0000 -0.0098", "0.0000 5.2249 0.0000", "-0.8617 0.0000 5.2606"], "supercell_matrix": [[-1, -2, -1], [1, -2, 1], [-2, 1, 1]], "nearest_image_Å": 12.5}, "run_times": ["r²SCAN relaxation in VASP, with core levels and a triplet's single point (144 atoms): 1,768 s on 16 vCPUs (AMD EPYC).", "r²SCAN relaxation of the perfect cell in VASP, with core levels and Bader charges (144 atoms): 405 s on 16 vCPUs (AMD EPYC).", "r²SCAN single point in VASP, and its Bader charges in critic2, 2 runs (144 atoms): 280 to 312 s each on 16 vCPUs (AMD EPYC, Intel Xeon).", "r²SCAN single points without a core hole and with each, in VASP, from a semilocal warm-up, 3 runs (144 atoms): 414 to 598 s each on 16 vCPUs (AMD EPYC).", "HSE06 single point without a core hole, in VASP, from a semilocal warm-up, 2 runs (144 atoms): 899 to 1,351 s each on 16 vCPUs (AMD EPYC).", "HSE06 single point with a core hole, in VASP, from a semilocal warm-up, 5 runs (144 atoms): 1,145 to 1,334 s each on 16 vCPUs (AMD EPYC, Intel Xeon).", "PBEsol single points without a core hole and with each, in VASP, from a semilocal warm-up, 3 runs (144 atoms): 239 to 523 s each on 16 vCPUs (AMD EPYC).", "PBEsol single point without a core hole, in VASP, from a semilocal warm-up (144 atoms): 140 s on 16 vCPUs (AMD EPYC)."]}